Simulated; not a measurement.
{"formula": "Ba3SrCl8", "space_group": "I4/mmm", "property": "band gap", "method": {"name": "HSE06, without phonons or spin–orbit coupling, but for the values that name the coupling", "program": "dft"}, "notes": ["Coordinates of k are in the reciprocal axes of the conventional cell."], "values": {"band_gap_eV": 6.61, "gap_type": "direct", "valence_top_at": "zone-boundary point k = (0, 0, 1)", "conduction_bottom_at": "zone-boundary point k = (0, 0, 1)", "least_direct_gap_eV": 6.61, "band_gap_with_spin_orbit_eV": 6.62}, "structure": {"cell": {"a": 7.208, "c": 14.407}, "sites": [["Ba", "2a", 0, 0, 0], ["Ba", "4d", 0, 0.5, 0.25], ["Sr", "2b", 0, 0, 0.5], ["Cl", "16m", 0.2443, 0.2443, 0.3777]], "relaxed_in": "r²SCAN+rVV10", "starting_structure": "a calculated one from the Alexandria database"}, "ground_state": {"method": "r²SCAN+rVV10", "program": "dft", "energy_above_hull_meV_per_atom": 22, "band_gap_eV": 5.67, "magnetic_order": "none"}, "notes_on_the_results": {"notes": ["The valence bands are as high at Γ, to within 0.01 eV.", "The gap with spin–orbit coupling is HSE06's, plus the 0.01 eV that the coupling adds to the gap in r²SCAN on this structure."], "on_the_method": {"known_error": "In our tests on 19 halides to which it gave over 6 eV, HSE06 was 2 eV narrower than the measured gap on average."}}, "run_times": {"this_property": ["HSE06 single point with band energies (12 atoms, 16 k-points, bands at 2 k-points): 21 s on 16 vCPUs (Intel Xeon).", "r²SCAN single point, 2 runs (12 atoms): 9 s (32 k-points) and 10 s (5×5×5 k-mesh) on 4 vCPUs (Intel Xeon).", "r²SCAN single point with band energies, 3 runs (12 atoms, 32 k-points): from 13 s (bands at 17 k-points) to 27 s (bands at 41 k-points) on 4 vCPUs (Intel Xeon), summing to 55 s.", "r²SCAN+SOC single point with band energies (12 atoms, 32 k-points, with a search for the band edges over many further k-points): 30 s on 16 vCPUs (Intel Xeon).", "Together these used 19 vCPU-minutes.", "Of these, the runs added for a study of the band edges with spin–orbit coupling (methods run: r²SCAN, r²SCAN+SOC) used 13 vCPU-minutes.", "A calculation may also rest on runs that weren't added for it."]}}